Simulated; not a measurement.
{"formula": "PbWO4", "space_group": "I4_1/a", "property": "the elastic constants, and the bulk, shear and Young's moduli, in a hybrid", "method": {"name": "small strains in a hybrid, starting from the crystal as relaxed in PBE0", "program": "dft", "run_in": "PBE0", "as_run": ["The DFT code strained the relaxed crystal in PBE0. Its stresses are corrected for a coarse k-mesh by runs of r²SCAN."], "in_general": "The crystal is strained slightly along each independent direction, in the hybrid that relaxed it and its own magnetic order. Each cell's atoms are relaxed on a coarse k-mesh, and r²SCAN's change of stress on a fine one corrects for that, except in a magnetic or correlated insulator, or where a strain nearly closes r²SCAN's gap. The moduli are Hill's means at 0 K. The DFT code relaxes the crystal and each strained cell's atoms, and gives the stresses. Our own scripts combine them and fit the constants."}, "notes": ["The DFT code strained the relaxed crystal in PBE0. Its stresses are corrected for a coarse k-mesh by runs of r²SCAN."], "structure": {"origin_choice": 2, "cell": {"a": 5.498, "c": 12.105}, "sites": [["Pb", "4a", 0, 0.25, 0.125], ["W", "4b", 0, 0.25, 0.625], ["O", "16f", 0.1379, 0.0183, 0.7063]], "relaxed_in": "PBE0", "starting_structure": "a measured one from the Crystallography Open Database"}, "values": {"bulk_modulus_in_GPa": 71, "shear_modulus_in_GPa": 25, "Young's_modulus_in_GPa": 67}, "notes_on_the_results": {"notes": ["Elastic constants in GPa (atoms relaxed under strains of about 1%, x along a and y in the plane of a and b): C₁₁ = 108, C₁₂ = 65.0, C₁₃ = 50.9, C₃₃ = 94.4, C₄₄ = 23.9, C₆₆ = 36.7, C₁₆ = −11.6.", "A polycrystal, by Hill's mean: bulk modulus 71.0 GPa, shear modulus 25.0 GPa, Young's modulus 67.2 GPa, Poisson's ratio 0.34.", "Held at the hybrid's lattice and not its own, and with its atoms relaxed, r²SCAN gives a bulk modulus of 72.0 GPa and a shear modulus of 25.3 GPa."]}, "run_times": {"this_calculation": ["r²SCAN relaxation in a fixed cell for the elastic constants, 5 runs (12 atoms, 128 k-points): from 14 s (4 steps) to 47 s (7 steps) on 16 vCPUs, summing to 2.1 min.", "PBE0 relaxation in a fixed cell for the elastic constants, 4 runs (12 atoms, 16 k-points): from 93 s to 98 s (both of those: 5 steps) on 16 vCPUs, summing to 6.3 min.", "r²SCAN single point for the elastic constants, 8 runs (12 atoms): from 3 s (16 k-points) to 14 s (128 k-points) on 4 vCPUs (AMD EPYC), summing to 62 s.", "Together these used 2.3 vCPU-hours."]}}